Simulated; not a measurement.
{"formula": "CaLaFeSnO6", "space_group": "Pc", "property": "Bader charges", "method": {"name": "r²SCAN+U (U = 2.5 eV on Fe), with Bader's analysis of the density", "program": "our DFT code", "known_error": "In our tests on over 100 crystals, our DFT code's and VASP's mean charges of an element differed by 0.01 e in the median, and by about 0.3 e at most, in perchlorates, where our DFT code's match a calculation with all the electrons."}, "notes": ["A Bader charge is not an oxidation state: in a salt it's usually smaller, and in an alloy it also counts how the atoms share the space.", "Our own script averages the atoms' charges, and gives any maximum of the density on a bond between two like atoms of a non-metal or metalloid to those atoms.", "The values leave out spin–orbit coupling.", "The remaining notes are on the crystal's structure and ground state.", "In our tests on oxides, the gap in r²SCAN with a U missed measured ones by 0.5 eV on average, and was about as often too wide as too narrow.", "r²SCAN+U can choose the wrong magnetic order, or give one to a crystal that really has none."], "structure": {"cell": {"a": 5.551, "b": 5.66, "c": 9.651, "beta": 124.93}, "sites": [["Ca", "2a", 0, 0.2006, 0], ["La", "2a", 0.477, 0.2898, 0.4995], ["Fe", "2a", 0.2374, 0.2495, 0.7507], ["Sn", "2a", 0.7356, 0.2498, 0.2487], ["O", "2a", 0.0765, 0.0383, 0.296], ["O", "2a", 0.3889, 0.4566, 0.2002], ["O", "2a", 0.48, 0.0425, 0.7035], ["O", "2a", 0.5799, 0.2753, 0.9974], ["O", "2a", 0.9038, 0.2201, 0.5017], ["O", "2a", 0.9914, 0.4534, 0.7988]], "relaxed_in": "r²SCAN+U (U = 2.5 eV on Fe)", "starting_structure": "a calculated one from the Materials Project"}, "values": {"mean_charges_e": {"Ca": 1.61, "La": 2.16, "Fe": 1.94, "Sn": 2.53, "O": -1.37}, "mean_basin_volumes_Å3": {"Ca": 11.8, "La": 17.5, "Fe": 7.5, "Sn": 9.6, "O": 13.0}}, "ground_state": {"method": "r²SCAN+U", "program": "our DFT code", "energy_above_hull_meV_per_atom": 30, "magnetic_order": "antiferromagnetic"}, "run_times": {"this_property": ["Our DFT code, r²SCAN+U single point with Bader charges (40 atoms, 96 k-points, spin-polarised): 3.1 min on 16 vCPUs (AMD EPYC)."]}}